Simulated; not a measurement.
{"formula": "Cu2CdSiSe2S2", "space_group": "Fmm2", "property": "relaxed structure and formation energy", "method": {"name": "r²SCAN", "program": "dft", "known_error": "On compounds other than oxides and halides in our tests, it missed measured formation enthalpies by 0.06 eV per atom and volumes by 1.6% on average. Its competing phases and elements may have used any of our builds. Put on one zero, their energies agreed within 0.13 meV per atom in nine of ten, but about one magnetic run in fifty ended in another state."}, "notes": ["A learned potential took the relaxation's first steps, and DFT finished it. No distortion of lower symmetry was looked for, except any that an order of spins or orbitals brings, so the crystal may be unstable against one.", "The hull is built from a list of measured and predicted phases of these elements, in the same method. Most of those were relaxed by a learned potential and then loosely by DFT, which in a few left the potential's cell as it was.", "In our tests the cohesive energies of 22 transition metals missed by 0.4 eV per atom on average, and a compound carries its elements' errors in proportion.", "The formation energy is relative to fcc Cu, hcp Cd, diamond Si, trigonal Se and orthorhombic S₈.", "Our list of phases has no other structure of this formula, so none was compared.", "r²SCAN puts Cu's and Ag's filled d levels too high, so such a compound's gap is typically 0.6 to 1.1 eV too narrow, and can close."], "values": {"formation_energy_eV_per_atom": -0.55, "energy_above_hull_meV_per_atom": 15, "cohesive_energy_eV_per_atom": 3.61, "band_gap_eV": 1.1, "gap_is_direct": true, "least_direct_gap_eV": 1.1, "density_g_per_cm3": 4.92, "volume_Å3_per_atom": 20.67, "magnetic_order": "none", "dimensions_of_bonding": 3, "is_polar": true, "nearest_neighbours_Å": {"Si–S": 2.16, "Cu–S": 2.29, "Si–Se": 2.29, "Cd–S": 2.58}, "neighbours": {"Cu": "2 S at 2.29 Å and 2 Se at 2.43 Å [CuS₂Se₂ tetrahedron, angles 105 to 121°]", "Cd": "2 S at 2.58 Å and 2 Se at 2.63 Å [CdS₂Se₂ tetrahedron, angles 106 to 120°]", "Si": "2 S at 2.16 Å and 2 Se at 2.29 Å [SiS₂Se₂ tetrahedron, angles 102 to 113°]", "Se": "1 Si at 2.29 Å, 2 Cu at 2.43 Å and 1 Cd at 2.63 Å", "S": "1 Si at 2.16 Å, 2 Cu at 2.29 Å and 1 Cd at 2.58 Å"}, "shortest_distances_of_other_pairs_Å": {"Cu–Cd": 3.7, "Cu–Si": 3.71, "Cu–Cu": 3.94, "Cd–Si": 3.95}, "lowest_mixture_of_other_formulas": [{"formula": "Cu5Si2S7", "space_group": "C2", "share_of_atoms": 0.5, "formation_energy_eV_per_atom": -0.55, "structure_is_by_analogy": true}, {"formula": "Cd4SiSe6", "space_group": "Cc", "share_of_atoms": 0.245, "formation_energy_eV_per_atom": -0.703, "structure_is_from": "the Materials Project"}, {"formula": "Cu2CdSiSe4", "space_group": "Pmn2_1", "share_of_atoms": 0.214, "formation_energy_eV_per_atom": -0.474, "structure_is_from": "the Materials Project"}, {"formula": "Cu4Si", "space_group": "P2_13", "share_of_atoms": 0.022, "formation_energy_eV_per_atom": -0.081, "structure_is_from": "our own calculations"}, {"formula": "CdSe", "space_group": "P6_3mc", "share_of_atoms": 0.018, "formation_energy_eV_per_atom": -0.765, "structure_is_from": "the Materials Project"}], "energy_above_that_mixture_meV_per_atom": 15}, "structure": {"cell": {"a": 7.89, "b": 7.926, "c": 10.578}, "sites": [["Cu", "8b", 0.25, 0.25, 0], ["Cd", "4a", 0, 0, 0.2286], ["Si", "4a", 0, 0, 0.7305], ["Se", "8c", 0, 0.2241, 0.8669], ["S", "8d", 0.2169, 0, 0.6061]], "relaxed_in": "r²SCAN", "before_relaxation": {"source": "a calculated one from the Open Quantum Materials Database", "space_group": "Fmm2", "cell": {"a": 7.91, "b": 7.96, "c": 10.724}, "sites": [["Cu", "8b", 0.25, 0.25, 0], ["Cd", "4a", 0, 0, 0.2307], ["Si", "4a", 0, 0, 0.7302], ["Se", "8c", 0, 0.2237, 0.8675], ["S", "8d", 0.2173, 0, 0.6063]]}}, "notes_on_the_results": {"notes": ["Through its 2 Se and 2 S, Cu shares corners with 4 Cu (Cu–Se/S–Cu 108 to 120°), 4 Cd and 4 Si. Through its 2 Se and 2 S, Cd shares corners with 8 Cu and 4 Si. Through its 2 Se and 2 S, Si shares corners with 8 Cu and 4 Cd.", "The Cu₅Si₂S₇ in the mixture lies 8 meV per atom below a measured form, which is in space group Cc (COD 2107232).", "No moments survive from a start with parallel spins.", "The band gap is direct, at Γ."]}, "run_times": {"relaxation_and_ground_state": ["The learned potential PET-MAD, first guess at the structure, which DFT may not use (8 atoms): 13 s on 4 vCPUs (Intel Xeon).", "r²SCAN single point, 2 runs (8 atoms): 17 s (4×4×4 k-mesh, spin-polarised) and 18 s (245 k-points) on 4 vCPUs (AMD EPYC).", "r²SCAN relaxation (8 atoms, 4×4×4 k-mesh, 6 steps): 20 s on 4 vCPUs (AMD EPYC).", "r²SCAN single point with band energies, 2 runs (8 atoms, 4×4×4 k-mesh): 11 s (bands at 4 k-points) and 24 s (bands at 88 k-points) on 4 vCPUs (AMD EPYC).", "Together these used 6.9 vCPU-minutes."]}}